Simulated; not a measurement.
{"formula": "Bi2ZnTiO6", "space_group": "Cm", "property": "Seebeck coefficient against doping and temperature", "of": {"carriers": "electrons"}, "method": {"name": "Boltzmann equation at a constant relaxation time, on HSE06's bands with spin–orbit coupling, as our own script fitted them to its levels and r²SCAN's", "program": "Our DFT code and BoltzTraP2 26.3.1", "known_error": "In our only tests with gaps over 1 eV in r²SCAN, on three oxides and TiCoSb, whose gaps reach 2.2 eV, it fell short of all 14 measured coefficients, typically by a third. Our checks add no k-points between the lines that a note describes, so a value can occasionally be off by several times what they show, above all where many bands cross near an edge, as in a supercell."}, "notes": ["Each mass is that of one parabolic band with as many electrons and the same conductivity or Seebeck coefficient.", "The values without an axis are for grains of all orientations side by side. In so low a symmetry the axes are the conductivity's principal ones, which are found anew at each doping and temperature.", "While one sign of carrier conducts, the coefficient depends on how the relaxation time changes with energy, and not on its length. The second set of values has scattering in proportion to the density of states, which in doped crystals missed measurements by more, nearly always falling short, and sometimes had the wrong sign.", "Doping only moves the Fermi level in the static crystal's bands, which is crude at 10²¹ per cm³. Phonon drag and polarons are left out, and whether the crystal can be so doped or so heated isn't calculated.", "The remaining notes are on the crystal's structure and ground state.", "The gap in r²SCAN+rVV10 is typically 20 to 30% too narrow, by our tests.", "With spin–orbit coupling a gap in r²SCAN+rVV10 is usually too narrow, so it needn't be nearer the real one than the gap without."], "caution": "Some of these results are doubtful; see the notes after them.", "structure": {"cell": {"a": 5.399, "b": 5.348, "c": 9.383, "beta": 90.9}, "sites": [["Bi", "2a", 0, 0, 0], ["Bi", "2a", 0.0687, 0, 0.534], ["Zn", "2a", 0.4973, 0, 0.7973], ["Ti", "2a", 0.4981, 0, 0.3105], ["O", "2a", 0.4569, 0, 0.5896], ["O", "2a", 0.4983, 0, 0.1291], ["O", "4b", 0.229, 0.2408, 0.3674], ["O", "4b", 0.2452, 0.2496, 0.8741]], "relaxed_in": "r²SCAN+rVV10", "starting_structure": "a calculated one from the Materials Project"}, "values": {"net_doping_per_cm3": [1e+18, 1e+19, 1e+20, 1e+21], "seebeck_coefficient_microvolt_per_K": {"300 K": [-403, -211, -60, null], "600 K": [-489, -293, -123, null], "900 K": [-548, -352, -173, null]}, "seebeck_coefficient_with_scattering_by_density_of_states_microvolt_per_K": {"300 K": [-371, -179, -32, null], "600 K": [-446, -251, -84, null], "900 K": [-495, -299, -121, null]}, "seebeck_coefficient_by_axis_microvolt_per_K": {"best conducting": {"300 K": [-392, -200, -60, null], "600 K": [-481, -286, -125, null], "900 K": [-544, -348, -175, null]}, "second": {"300 K": [-410, -217, -58, null], "600 K": [-493, -297, -123, null], "900 K": [-554, -357, -180, null]}, "third": {"300 K": [-411, -218, -63, null], "600 K": [-495, -298, -120, null], "900 K": [-547, -349, -163, null]}}, "conductivity_over_relaxation_time_1e18_per_ohm_m_s": {"300 K": [0.051, 0.52, 5.4, null], "600 K": [0.053, 0.53, 5.4, null], "900 K": [0.053, 0.53, 5.3, null]}, "conductivity_over_relaxation_time_by_axis_1e18_per_ohm_m_s": {"best conducting": {"300 K": [0.059, 0.58, 5.5, null], "600 K": [0.057, 0.57, 5.5, null], "900 K": [0.055, 0.55, 5.5, null]}, "second": {"300 K": [0.048, 0.5, 5.4, null], "600 K": [0.052, 0.53, 5.4, null], "900 K": [0.054, 0.54, 5.4, null]}, "third": {"300 K": [0.045, 0.46, 5.3, null], "600 K": [0.049, 0.5, 5.2, null], "900 K": [0.05, 0.5, 5.0, null]}}, "fermi_level_above_the_conduction_band_bottom_eV": {"300 K": [-0.06, 0.01, 0.16, null], "600 K": [-0.17, -0.04, 0.15, null], "900 K": [-0.3, -0.11, 0.12, null]}, "conductivity_mass_in_electron_masses": {"300 K": [0.56, 0.55, 0.52, null], "600 K": [0.53, 0.53, 0.53, null], "900 K": [0.53, 0.53, 0.53, null]}, "seebeck_mass_in_electron_masses": {"300 K": [0.5, 0.49, 0.44, null], "600 K": [0.48, 0.48, 0.5, null], "900 K": [0.51, 0.51, 0.54, null]}, "highest_power_factor_over_relaxation_time_1e10_W_per_m_K2_s": {"300 K": 3.0, "600 K": 9.8, "900 K": 21}, "doping_at_that_power_factor_per_cm3": {"300 K": 3e+20, "600 K": 7e+20, "900 K": 1e+21}, "seebeck_coefficient_at_that_power_factor_microvolt_per_K": {"300 K": -45, "600 K": -53, "900 K": -76}, "with_a_coefficient_of_at_least_100_microvolt_per_K": {"highest_power_factor_over_relaxation_time_1e10_W_per_m_K2_s": {"300 K": 2.7, "600 K": 8.9, "900 K": 20}, "doping_at_that_power_factor_per_cm3": {"300 K": 3e+19, "600 K": 2e+20, "900 K": 4e+20}, "seebeck_coefficient_at_that_power_factor_microvolt_per_K": {"300 K": -131, "600 K": -100, "900 K": -102}}, "gap_of_these_bands_eV": 2.41}, "ground_state": {"method": "r²SCAN+rVV10", "program": "our DFT code", "energy_above_hull_meV_per_atom": 41, "magnetic_order": "none"}, "notes_on_the_results": {"notes": ["The bands are r²SCAN's, corrected by a fit to HSE06's own levels at 54 k-points. Near the edges the fit misses a point that is left out of it by about 7 meV, on average.", "The bands have a gap of 2.41 eV, against a gap of 1.39 eV in r²SCAN with spin–orbit coupling.", "Within 0.3 eV of their bottom, the conduction bands have minima at a point near k = (0, 0.04, 0) (one valley, in one spin–orbit branch) and at Γ (one valley, in one spin–orbit branch, 0.01 eV higher). Here k is in the reciprocal axes of the conventional cell. Valleys with a barrier of under 15 meV between them count as one. Where the coupling parts the spins, a valley that is named for a point may lie beside it. Where two bands cross, the interpolation can make the crossing look like a valley.", "The sums count the calculated bands' states within 1.2 eV of the band edges, with BoltzTraP2's limit on the Fermi function's argument (fd._FD_XMAX) set to 60. For the second set, our script finds the mean squared velocity at each energy in bins of 0.005 meV, on up to eight randomly shifted k-meshes.", "BoltzTraP2 interpolated the bands from 1,441 k-points that symmetry leaves distinct, and misses further points near the edges by about 1 meV. The crystal's lattice planes lie up to 9.4 Å apart, so each k-point near a band edge was put on a line of 16 across the zone, at right angles to those planes. As a check, the sums were repeated with lines of half as many, and with a Fourier series that is smoother from one line to the next, each time with other random shifts. That changes the given tables of Seebeck coefficients and conductivities by 2% or less, with a coefficient's size taken as at least 86 μV/K and at most 500.", "A null Seebeck coefficient at one doping is where the Fermi level would lie over 0.5 eV beyond the gap, which wasn't calculated.", "The highest power factor is sought among the dopings of 10¹⁷ to 10²¹ per cm³ that give the coefficient the carriers' own sign, and leave the Fermi level within 0.5 eV of the gap. At 600 and 900 K it is still rising at one of those limits. At 300, 600 and 900 K its coefficient is under 100 μV/K in size, so the carriers' own conduction of heat would leave a poor thermoelectric.", "The remaining notes are on the crystal's structure and ground state.", "Only estimates put some other structures of this formula higher, so one may still be lower. They rest partly on a stored DFT result in VASP's r²SCAN+rVV10, shifted by a fit to the scale of our DFT code's r²SCAN+rVV10, and partly on structures that a learned potential relaxed, and DFT didn't."]}, "run_times": {"this_property": ["Our DFT code, r²SCAN single point, 2 runs (10 atoms): 10 s (72 k-points) and 24 s (288 k-points) on 4 vCPUs (Intel Xeon).", "Our DFT code, r²SCAN single point with band energies, 2 runs (10 atoms, 72 k-points): 15 s (bands at 11 k-points) and 29 s (bands at 133 k-points) on 4 vCPUs (Intel Xeon).", "Our DFT code, r²SCAN+SOC single point with band energies, 7 runs (10 atoms, 72 k-points): from 13 s (bands at 5 k-points) to 51 s (bands at 139 k-points) on 16 vCPUs, summing to 3.0 min.", "Gaussian-process model of a hybrid's correction to the bands, 3 runs: 1 s each on 4 vCPUs (AMD EPYC), summing to 3 s.", "Our DFT code, HSE06+SOC single point with band energies, 2 runs (10 atoms, 30 k-points, light settings): 62 s (bands at 23 k-points) and 87 s (bands at 19 k-points) on 16 vCPUs (AMD EPYC).", "Our DFT code, r²SCAN+SOC single point with band energies, 8 runs (10 atoms, 72 k-points, bands at 144 k-points): 32 to 43 s each on 16 vCPUs (Intel Xeon), summing to 5.3 min.", "BoltzTraP2, band interpolation and Boltzmann transport, 3 runs (10 atoms, 10 bands): from 27 s (733 irreducible k-points) to 45 s (1,441 irreducible k-points) on 4 vCPUs (AMD EPYC), summing to 1.9 min.", "BoltzTraP2, band interpolation and search for valleys (10 atoms, 10 bands, 295 irreducible k-points): 6 s on 4 vCPUs (AMD EPYC).", "Together these used 3.1 vCPU-hours."]}}